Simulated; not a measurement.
{"formula": "La4YS5", "space_group": "I4/m", "property": "plasma frequency and Fermi velocity", "method": {"name": "r²SCAN", "program": "The DFT code and BoltzTraP2 26.3.1", "known_error": "In our tests on 28 metals, its plasma frequencies missed the measured ones by 13% in the median and were mostly too high, most of all in the magnets Fe and FeSn, at 1.7 and 2.6 times the measured."}, "notes": ["BoltzTraP2 interpolated the bands from 2547 irreducible k-points. The sums over the Fermi surface are at 300 K, without spin–orbit coupling. The plasma frequency is Drude's, unscreened. All electrons are taken to have one mean free path λ, which isn't calculated. Correlations that make electrons heavier are left out."], "structure": {"cell": {"a": 9.191, "c": 5.834}, "sites": [["La", "8h", 0.1974, 0.4036, 0], ["Y", "2a", 0, 0, 0], ["S", "2b", 0, 0, 0.5], ["S", "8h", 0.0985, 0.7124, 0]], "relaxed_in": "r²SCAN", "starting_structure": "a calculated one from the Alexandria database"}, "values": {"plasma_frequency_eV": 5.08, "rms_fermi_velocity_1e5_m_per_s": 6.51, "resistivity_times_mean_free_path_1e-16_ohm_m2": 13.4, "lowest_plasma_frequency_eV": 4.96, "highest_plasma_frequency_eV": 5.31, "resistivity_times_mean_free_path_along_best_axis_1e-16_ohm_m2": 12.3, "resistivity_times_mean_free_path_along_worst_axis_1e-16_ohm_m2": 14.0}, "ground_state": {"method": "r²SCAN", "program": "dft", "energy_above_hull_meV_per_atom": 17, "magnetic_order": "none"}, "notes_on_the_results": {"notes": ["The plasma frequency is 4.96 eV in the ab plane and 5.31 along c, with a root mean square of 5.08. On their own k-mesh, these sums have 0.57 states per eV and atom at the Fermi level.", "The resistivity times λ is 14.0 × 10⁻¹⁶ Ω m² in the ab plane and 12.3 along c, with a harmonic mean of 13.4."]}, "run_times": {"this_property": ["r²SCAN single point with band energies (10 atoms, 180 k-points, bands at 50 k-points): 18 s on 4 vCPUs (AMD EPYC).", "r²SCAN single point with band energies, 9 runs (10 atoms, 180 k-points): from 11 s (bands at 125 k-points) to 34 s (bands at 1,274 k-points) on 16 vCPUs (AMD EPYC), summing to 3.3 min.", "BoltzTraP2, band interpolation and Boltzmann transport, 5 runs (10 atoms, 7 bands): from 5 s (50 irreducible k-points) to 40 s (2,547 irreducible k-points) on 4 vCPUs (AMD EPYC), summing to 70 s.", "Together these used 59 vCPU-minutes."]}}